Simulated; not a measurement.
{"formula": "Sc5TiRu6", "space_group": "Cmmm", "property": "Bader charges", "method": {"name": "r²SCAN, with Bader's analysis of the density", "program": "our DFT code", "known_error": "In our tests on over 100 crystals, our DFT code's and VASP's mean charges of an element differed by 0.01 e in the median, and by about 0.3 e at most, in perchlorates, where our DFT code's match a calculation with all the electrons."}, "notes": ["Sites are numbered by element in the order of the structure's list, and are given only where an element's atoms differ by 0.05 e or more.", "A Bader charge is not an oxidation state: in a salt it's usually smaller, and in an alloy it also counts how the atoms share the space.", "Our own script averages the atoms' charges, and gives any maximum of the density on a bond between two like atoms of a non-metal or metalloid to those atoms.", "Electrons between the atoms, as in an electride, count as an atom's unless the density has a maximum there."], "structure": {"cell": {"a": 4.482, "b": 13.439, "c": 6.348}, "sites": [["Sc", "2a", 0, 0, 0], ["Sc", "4i", 0, 0.3335, 0], ["Sc", "4j", 0, 0.3337, 0.5], ["Ti", "2d", 0, 0, 0.5], ["Ru", "4l", 0, 0.5, 0.2591], ["Ru", "8n", 0, 0.1625, 0.2549]], "relaxed_in": "r²SCAN", "starting_structure": "a calculated one from the Alexandria database"}, "values": {"mean_charges_e": {"Sc": 1.48, "Ti": 1.39, "Ru": -1.46}, "charges_of_unlike_sites_e": {"Ru1": -1.42, "Ru2": -1.49}, "mean_basin_volumes_Å3": {"Sc": 9.9, "Ti": 9.8, "Ru": 22.0}}, "ground_state": {"method": "r²SCAN", "program": "our DFT code", "energy_above_hull_meV_per_atom": 7, "magnetic_order": "none"}, "repeats": [{"of": "Bader's analysis", "report": ["The program critic2 divided VASP's r²SCAN density of our DFT code's structure among the atoms by Bader's method.", "Bader charges, in e, as each element's mean: Sc +1.45, Ti +1.34 and Ru −1.43.", "Where an element's atoms differ, their charges by site are: Ru1 −1.39 and Ru2 −1.46."]}], "run_times": {"this_property": ["Our DFT code, r²SCAN single point with Bader charges (12 atoms, 480 k-points): 14 s on 16 vCPUs (AMD EPYC)."]}}